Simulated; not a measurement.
{"formula": "Cu2ZnSiS4", "space_group": "I-42m", "property": "point defect", "of": {"defect": "N on S's site"}, "method": {"name": "DD-RSH-CAM supercell at one k-point, with the atoms held where r²SCAN left them after a search in PBEsol, and corrected for its size", "program": "VASP 6.6.1, with our DFT code for the band gap and the permittivities, and pydefect 0.10.1 for the correction", "known_error": "Four deep acceptors' levels were 0.4 to 1.2 eV deeper than measured."}, "notes": ["Charges from +1 to −1 were calculated, in a supercell of 48 atoms whose images lie 9.8 Å apart. There, at one mean-value k-point, away from Γ, VASP relaxed nine defect structures with PBEsol, and then, with r²SCAN, the best at each charge that the defect held. A relaxation stops, often at its first step in the second functional, once it is predicted to gain under 4 meV more in the first or 8 meV in the second, and that gain is counted. One that runs out of steps may have up to 50 meV left. The size correction (after Kumagai and Oba) uses a static permittivity of 8.4 to 9.4 by axis.", "Only the nearest neighbours are listed, so longer bonds may be left out.", "The remaining notes are on the crystal's structure and ground state.", "r²SCAN puts Cu's and Ag's filled d levels too high, so such a compound's gap is typically 0.6 to 1.1 eV too narrow, and can close."], "caution": "Some of these results are doubtful; see the notes after them.", "values": {"host_band_gap_eV": 3.18, "stable_charges": [0, -1], "transition_levels": [{"charges": "0/-1", "above_valence_band_eV": 1.34, "below_conduction_band_eV": 1.84}]}, "structure": {"cell": {"a": 5.225, "c": 10.486}, "sites": [["Cu", "4d", 0, 0.5, 0.25], ["Zn", "2a", 0, 0, 0], ["Si", "2b", 0, 0, 0.5], ["S", "8i", 0.2333, 0.2333, 0.3772]], "relaxed_in": "r²SCAN", "starting_structure": "a calculated one from the Alexandria database"}, "ground_state": {"method": "r²SCAN", "program": "our DFT code", "energy_above_hull_meV_per_atom": 0, "magnetic_order": "none"}, "notes_on_the_results": {"notes": ["VASP then ran DD-RSH-CAM on three of the defect's structures and on the perfect cell, with the atoms held. Those are the states that were stable in r²SCAN or might become so, and the hybrid hasn't tested any other charge. The valence-band top is the perfect cell's highest level, moved by r²SCAN's step from its k-point to the true top, and the gap of 3.2 eV is DD-RSH-CAM's by our DFT code. DD-RSH-CAM's share of exact exchange falls from 100% at short range to 15% at long range, which is the inverse of the crystal's electronic permittivity, and is half way between at 0.4 Å. In our tests DD-RSH-CAM gives Cu₂O its measured gap, but makes those of CuCl, CuBr and CuI 0.5 to 0.8 eV too wide.", "As the Fermi level rises through the gap, the defect's charge goes from 0 to −1. (0/−1) lies 1.34 eV above the valence-band top and 1.84 eV below the conduction-band bottom. No positive state was found to be stable in the gap.", "Counting from the valence-band top, the study from r²SCAN's energies, in HSE06's gap of 2.5 eV, has (0/−1) at 0.91 eV. That puts (0/−1) 1.63 eV below HSE06's conduction-band bottom.", "At a charge of −1, it has 1 Si at 1.69 Å, 1 Zn at 1.98 Å and 2 Cu at 2.00 Å, where S had 1 Si at 2.15 Å, 2 Cu at 2.28 Å and 1 Zn at 2.35 Å. At a charge of 0, with one unpaired electron and 78% of the atoms' spin on one Cu, it has 1 Si at 1.72 Å, 2 Cu at 1.94 Å and 1 Zn at 2.03 Å, where S had 1 Si at 2.15 Å, 2 Cu at 2.28 Å and 1 Zn at 2.35 Å, and lies 0.3 Å off the site.", "At a charge of 0, DD-RSH-CAM leaves a force of 1.2 eV/Å, net of any in the perfect cell, on an atom, so that state might gain up to some tenths of an eV by relaxing.", "Another form of this crystal is 4 meV per atom lower, so this one may be unstable to a distortion that this supercell can't hold."]}, "run_times": {"this_property": ["Our DFT code, r²SCAN DFPT permittivity and Born charges with their ground state (8 atoms, 5×5×5 k-mesh, further k-points of its own for the field's response): 40 s on 4 vCPUs (AMD EPYC).", "Our DFT code, RPA@r²SCAN dielectric matrix at one q-point with its ground state (8 atoms, 9 k-points, 1,285 empty bands, 150 eV screening cutoff): 37 s on 16 vCPUs (AMD EPYC).", "Our DFT code, DD-RSH-CAM single point (8 atoms, 75 k-points): 26 s on 16 vCPUs (AMD EPYC).", "Our DFT code, DD-RSH-CAM's screened stand-in single point with band energies (8 atoms, 75 k-points, bands at 3 k-points): 53 s on 16 vCPUs (AMD EPYC).", "Our DFT code, r²SCAN single point (8 atoms, 75 k-points): 6 s on 4 vCPUs (AMD EPYC).", "Our DFT code, HSE06 single point with band energies (8 atoms, 75 k-points, bands at 3 k-points): 46 s on 16 vCPUs (AMD EPYC).", "Our DFT code, r²SCAN single point with band energies (8 atoms, 147 k-points, bands at 4 k-points): 6 s on 4 vCPUs (AMD EPYC).", "Our DFT code, r²SCAN DFPT Γ-point phonons, permittivity and Born charges with their ground state (8 atoms, 5×5×5 k-mesh, further k-points of its own for the field's response): 24 s on 16 vCPUs (AMD EPYC).", "pydefect, finite-size charge corrections, 14 runs: 2 to 3 s each on 4 vCPUs, summing to 30 s.", "Its runs, timed or not, include those on the perfect crystal, and the semilocal search for the defect's structures."]}}